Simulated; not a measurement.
{"material": "amorphous Ge₁₆Te₈₄", "family": "selector and phase-change alloys", "design": {"base": "Te", "second": "Ge", "second_percent": 16, "third": null, "third_percent": 0, "fourth": null, "fourth_percent": 0}, "nominal_atomic_percent": {"Ge": 16.0, "Te": 84.0}, "method": "One cell of this glass, which learned potentials quenched from the melt and DFT then relaxed. One cell's values scatter about the glass's. The melts were cooled under a load, which was chosen to bring six trial glasses near their measured densities. So fast a quench leaves more disorder than a real glass has, and the composition may really crystallise or unmix. VASP then calculated the cells in r²SCAN+rVV10 at one k-point, without spin. A cell counts as relaxed if no force is over 0.15 eV/Å. A learned potential proposes how the ions follow a strain or a field, and directions in which it slides are pinned. That can leave one cell's modulus a fifth too high. The moduli are Voigt's averages, an upper bound. Neighbours are counted within 0.4 Å of the sum of their covalent radii but not across four-membered rings, and their means are over the atoms. The mean bond length averages each kind of bond's median. The formation energy is from the elements' crystals and molecules, whose runs had their own cutoff and k-meshes, with no correction. The electrons' responses are plain r²SCAN's. The spectrum is of independent electrons on a finer mesh, with the empty bands raised by HSE06's shift. Tauc's line is fitted where α is 100,000 to 400,000 per cm. The index is at 1550 nm, from that spectrum alone. The index leaves out the defects' absorption, below the Tauc gap or under 0.25 eV in r²SCAN. A nearly gapless cell's index can be a fifth from the others'.", "check_against_measurements": {"summary": "Against measurements on chalcogenide films and glasses, this method's mean error, and its root-mean-square error in a change, were: density 3% low and 4% (32 cases, and 1 with no value); Young's modulus 14% low and 20% (32 cases); index 7% high and 11% (18 cases); dielectric constant κ 4% high and 24% (8 cases, and 2 with no value); Tauc gap 22% low and 29% (27 cases). Over amorphous materials of all sorts, they were 1% high and 2% for 50 bond lengths, and 1% high and 13% for 53 coordination numbers. Between like materials the Tauc gap did no better than predicting no change. There were too few cases to judge dielectric constant κ. No formation energy or thermal conductivity was compared.", "properties": {"density": {"bar": "met", "least_change_taken_as_resolved": "10%"}, "Young's modulus": {"bar": "missed, with an error in a change of 20%, against a bar of 13% and 44% for predicting no change", "least_change_taken_as_resolved": "22%"}, "refractive index": {"bar": "missed, with an error in a change of 11%, against a bar of 3.5% and 22% for predicting no change", "least_change_taken_as_resolved": "13%"}, "mean bond length": {"bar": "missed, with an error in a change of 2.7% among films, against a bar of 2% and 22% for predicting no change", "least_change_taken_as_resolved": "4%"}, "mean coordination number": {"bar": "missed, with an error in a change of 13% (15% among films), against a bar of 10% and 69% for predicting no change", "least_change_taken_as_resolved": "17%"}}, "failed": {"Tauc gap, between like materials": "an error in a change of 29%, against a bar of 9% and 24% for predicting no change"}}, "atoms_in_the_cell": {"Ge": 16, "Te": 84}, "density_g_per_cm3": 5.596, "youngs_modulus_gpa": 20.256, "mean_coordination": 2.54, "mean_bond_length_angstrom": 2.745, "formation_energy_ev_per_atom": 0.088, "bulk_modulus_gpa": 17.411, "shear_modulus_gpa": 7.755, "failures": [], "structure_from_the_learned_potential": {"cubic_cell_side_angstrom": 15.133, "positions_angstrom": {"Ge": [[14.029, 11.736, 13.466], [8.052, 9.512, 7.865], [11.251, 0.294, 1.5], [10.8, 8.923, 12.032], [12.491, 5.028, 3.726], [3.46, 5.024, 3.698], [3.606, 13.812, 11.371], [7.369, 10.03, 13.634], [7.738, 0.987, 3.157], [4.237, 7.781, 7.255], [14.13, 8.5, 4.739], [7.758, 6.344, 13.248], [0.371, 9.548, 8.149], [9.762, 5.048, 6.71], [7.733, 2.516, 8.891], [9.197, 12.821, 9.693]], "Te": [[2.9, 9.344, 8.862], [11.474, 0.771, 8.315], [4.191, 11.328, 11.816], [0.874, 4.498, 9.25], [8.612, 14.263, 7.526], [5.245, 11.389, 14.44], [3.466, 3.0, 0.565], [3.286, 12.613, 5.188], [3.708, 7.141, 11.296], [13.355, 4.071, 9.996], [1.327, 14.762, 3.28], [7.302, 14.733, 0.985], [1.285, 13.883, 12.599], [12.889, 2.803, 2.391], [1.037, 6.491, 11.243], [1.662, 5.638, 5.489], [13.346, 0.303, 14.566], [9.065, 7.02, 5.092], [9.071, 12.106, 3.599], [9.237, 11.856, 13.362], [4.323, 5.171, 13.241], [5.757, 6.174, 4.212], [1.748, 12.704, 1.441], [3.174, 14.45, 14.836], [12.252, 9.806, 14.236], [14.483, 8.04, 14.13], [8.149, 13.9, 11.856], [10.481, 8.576, 8.321], [10.39, 6.345, 2.743], [12.275, 4.449, 6.255], [8.408, 8.98, 0.691], [6.158, 4.061, 10.285], [3.812, 2.437, 3.494], [13.703, 1.333, 9.897], [6.327, 0.019, 5.104], [0.293, 11.697, 6.692], [6.681, 7.306, 8.103], [4.912, 13.736, 3.163], [7.886, 3.826, 12.426], [10.956, 13.403, 5.507], [12.878, 7.69, 10.679], [0.485, 2.479, 6.01], [14.383, 0.014, 6.562], [5.887, 6.561, 15.082], [14.148, 7.547, 7.183], [7.16, 8.313, 11.599], [7.307, 10.662, 5.612], [5.257, 12.027, 7.085], [2.466, 8.722, 2.105], [3.657, 5.238, 7.44], [11.571, 11.761, 10.016], [12.815, 4.919, 14.143], [14.478, 10.032, 10.538], [9.407, 3.789, 1.181], [0.396, 4.309, 14.266], [0.301, 13.177, 9.834], [9.776, 5.953, 9.173], [1.617, 9.486, 14.702], [6.978, 3.408, 2.424], [10.847, 12.791, 1.295], [9.332, 1.169, 14.866], [7.921, 3.21, 6.398], [13.816, 12.619, 0.964], [11.78, 10.895, 6.622], [3.153, 1.787, 6.317], [13.828, 14.158, 3.98], [7.215, 11.115, 9.711], [0.997, 10.14, 4.383], [11.898, 9.686, 4.128], [14.586, 6.497, 3.116], [6.78, 10.803, 2.054], [10.187, 1.022, 3.991], [6.465, 0.244, 8.977], [10.216, 6.863, 13.877], [4.397, 8.492, 4.716], [2.868, 2.454, 11.153], [12.444, 13.573, 12.195], [2.831, 13.952, 8.876], [4.793, 0.745, 12.448], [2.885, 5.762, 1.285], [11.87, 2.421, 13.315], [9.992, 2.292, 10.179], [0.428, 2.921, 1.643], [0.725, 1.688, 12.792]]}}, "structure_relaxed_by_dft": {"cubic_cell_side_angstrom": 15.22, "positions_angstrom": {"Ge": [[14.067, 11.876, 13.618], [8.332, 9.581, 7.608], [10.895, 15.134, 1.179], [10.871, 9.245, 12.097], [12.812, 5.072, 3.822], [3.49, 4.934, 3.654], [3.73, 13.882, 11.535], [7.296, 10.11, 13.688], [7.786, 1.013, 3.071], [4.346, 7.781, 7.337], [14.425, 8.618, 4.776], [7.743, 6.439, 13.287], [0.619, 9.685, 8.212], [10.011, 5.001, 6.856], [7.833, 2.47, 8.973], [9.124, 12.884, 9.817]], "Te": [[3.165, 9.503, 8.92], [11.598, 0.963, 8.212], [4.192, 11.363, 11.937], [0.902, 4.5, 9.225], [8.668, 14.264, 7.572], [5.168, 11.377, 14.628], [3.556, 2.953, 0.474], [3.104, 12.971, 5.322], [3.711, 7.29, 11.343], [13.51, 4.082, 10.154], [1.104, 15.03, 3.392], [7.228, 14.876, 0.923], [1.312, 14.001, 12.61], [13.143, 2.839, 2.522], [1.051, 6.563, 11.15], [1.75, 5.604, 5.501], [13.192, 0.31, 15.081], [9.073, 6.817, 5.192], [8.85, 11.981, 3.604], [9.109, 11.992, 13.456], [4.308, 5.255, 13.223], [5.728, 6.231, 4.171], [1.676, 13.07, 1.516], [3.16, 14.785, 14.903], [12.4, 9.809, 14.364], [14.611, 8.035, 14.088], [7.976, 13.982, 11.899], [10.72, 8.461, 8.655], [10.577, 6.336, 2.876], [12.553, 4.577, 6.38], [8.42, 8.995, 0.609], [6.218, 4.069, 10.287], [3.869, 2.334, 3.484], [13.68, 1.322, 9.99], [6.489, 15.09, 5.031], [0.34, 11.813, 6.755], [6.848, 7.389, 8.029], [4.874, 13.697, 3.251], [7.882, 3.92, 12.474], [10.937, 13.296, 5.474], [12.915, 7.955, 10.669], [0.521, 2.414, 5.991], [14.372, 0.051, 6.681], [5.84, 6.625, 15.12], [14.552, 7.66, 7.235], [7.087, 8.364, 11.609], [6.943, 10.684, 5.487], [5.215, 12.231, 7.19], [2.397, 8.786, 2.045], [3.687, 5.236, 7.518], [11.574, 11.963, 10.249], [12.822, 4.903, 14.352], [14.731, 10.28, 10.533], [9.529, 4.003, 1.327], [0.339, 4.417, 14.315], [0.587, 13.097, 9.79], [9.891, 5.863, 9.345], [1.631, 9.515, 14.698], [7.081, 3.49, 2.459], [10.882, 12.522, 1.341], [9.199, 1.189, 14.801], [8.21, 3.131, 6.477], [13.853, 12.697, 1.061], [11.799, 10.937, 6.758], [3.199, 1.827, 6.353], [13.76, 14.089, 4.176], [7.244, 11.061, 9.521], [1.1, 10.385, 4.279], [12.021, 9.547, 4.36], [14.841, 6.62, 3.093], [6.647, 10.682, 2.071], [10.352, 0.871, 3.637], [6.482, 0.232, 8.947], [10.196, 7.07, 13.901], [4.247, 8.478, 4.8], [2.856, 2.475, 11.219], [12.311, 13.685, 12.48], [3.08, 14.155, 8.992], [4.801, 0.825, 12.671], [2.934, 5.685, 1.226], [11.927, 2.407, 13.499], [10.05, 2.19, 10.279], [0.515, 2.886, 1.542], [0.693, 1.774, 12.757]]}}, "run_times": ["melt and quench on a learned NEP in LAMMPS, and an anneal on PET-MAD-S 1.6, 6 runs (100 atoms): 954 to 1,397 s each on 4 vCPUs (AMD EPYC).", "r²SCAN+rVV10 relaxation in VASP, 6 runs (100 atoms): 1,160 to 2,448 s each on 16 vCPUs (AMD EPYC, Intel Xeon).", "a step, with no result, 4 runs: 93 to 206 s each on 16 vCPUs (AMD EPYC, Intel Xeon).", "r²SCAN+rVV10 elastic constants in VASP, 6 runs (100 atoms): 974 to 2,295 s each on 16 vCPUs (AMD EPYC, Intel Xeon).", "HSE06 levels in VASP, 4 runs (100 atoms): 259 to 771 s each on 16 vCPUs (AMD EPYC).", "r²SCAN optical spectrum in VASP, 4 runs (100 atoms): 597 to 885 s each on 16 vCPUs (AMD EPYC, Intel Xeon)."]}